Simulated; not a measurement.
{"material": "amorphous Hf₅₄Nb₂₄Zr₂₂ oxide", "nominal_atomic_percent": {"Hf": 17.31, "Nb": 7.69, "O": 67.95, "Zr": 7.05}, "how_its_cells_were_made": "The learned potential PET-MAD-S 1.6 cooled 6 melts of about 102 atoms (starting temperature 3900 to 4400 K) at 85 to 270 K/ps, with its pressure corrected to DFT's, to 45% of their starting temperature, and then to 300 K in a few ps. VASP, in r²SCAN+rVV10 without spin, then relaxed each glass's atoms and volume at 0 K. Springs kept the hot anions from pairing. So fast a quench leaves more disorder than a real glass has, and the composition may really crystallise or unmix.", "cell": "Number 1 of 6. One cell's values scatter about the glass's.", "atoms_in_the_cell": {"Hf": 17, "Nb": 8, "O": 68, "Zr": 7}, "structure": {"method": "A learned potential's quench, last relaxed in r²SCAN+rVV10 by our DFT code.", "cubic_cell_side_angstrom": 10.683, "positions_angstrom": {"Hf": [[9.25, 3.26, 8.72], [5.86, 1.85, 4.33], [9.73, 6.92, 4.87], [9.84, 0.98, 0.83], [2.76, 4.5, 8.76], [0.46, 3.68, 6.12], [6.48, 8.12, 1.79], [1.81, 1.3, 8.8], [10.45, 6.34, 8.72], [9.14, 3.06, 3.31], [10.51, 4.79, 0.67], [4.01, 2.08, 0.69], [1.94, 10.04, 0.99], [0.0, 9.06, 7.57], [2.77, 1.99, 3.7], [4.96, 10.09, 9.25], [6.03, 2.38, 8.36]], "Nb": [[3.06, 7.67, 9.26], [7.39, 10.66, 6.8], [4.61, 4.19, 6.16], [1.4, 5.17, 3.28], [3.92, 8.22, 3.38], [6.02, 7.25, 6.02], [6.91, 0.52, 1.15], [7.31, 7.79, 9.31]], "O": [[8.11, 2.01, 1.73], [3.29, 1.24, 7.48], [1.61, 3.49, 4.39], [10.07, 1.14, 2.93], [7.99, 1.73, 7.74], [9.23, 10.14, 6.54], [1.92, 5.51, 1.5], [0.07, 6.54, 3.0], [0.82, 5.69, 5.26], [6.75, 6.79, 7.82], [9.87, 4.7, 7.38], [8.62, 4.59, 1.73], [0.74, 0.47, 10.31], [7.32, 3.43, 9.45], [5.82, 9.65, 0.45], [7.18, 3.28, 3.87], [3.3, 0.29, 10.26], [7.62, 9.99, 2.3], [4.95, 8.04, 9.34], [5.69, 7.05, 4.1], [0.91, 4.84, 9.6], [1.06, 0.05, 7.41], [4.27, 3.33, 4.48], [4.52, 7.22, 1.79], [3.33, 3.45, 2.14], [2.57, 4.15, 6.71], [7.03, 9.53, 8.71], [4.07, 0.77, 4.73], [9.16, 4.92, 4.35], [1.52, 0.63, 4.77], [10.31, 7.22, 6.78], [2.08, 6.38, 7.93], [6.41, 9.07, 6.21], [9.01, 5.13, 9.77], [0.51, 2.61, 7.89], [7.84, 6.92, 5.41], [1.44, 8.72, 6.07], [6.54, 6.54, 0.06], [8.13, 8.3, 0.47], [3.8, 8.48, 5.34], [7.31, 0.66, 5.06], [10.65, 9.74, 1.43], [3.55, 5.87, 10.0], [3.37, 9.26, 8.02], [0.22, 3.76, 2.39], [10.41, 6.79, 0.34], [5.61, 1.33, 10.12], [5.8, 2.64, 6.29], [5.26, 9.37, 3.0], [4.71, 3.94, 8.13], [5.98, 5.1, 2.19], [2.71, 8.38, 0.2], [9.95, 8.87, 4.09], [5.45, 1.5, 2.22], [6.19, 5.08, 5.62], [2.94, 6.27, 3.93], [2.57, 1.05, 1.93], [8.04, 7.16, 2.79], [9.11, 7.95, 8.76], [5.67, 0.48, 7.62], [2.72, 2.85, 9.9], [5.09, 3.82, 0.24], [8.31, 0.4, 10.5], [0.99, 8.18, 9.03], [9.92, 2.35, 5.18], [4.29, 6.24, 6.54], [2.4, 9.08, 2.77], [10.05, 2.8, 10.52]], "Zr": [[7.1, 4.66, 0.41], [2.88, 10.38, 6.22], [10.26, 0.13, 4.63], [2.4, 6.92, 5.95], [7.17, 5.43, 3.81], [9.67, 8.0, 1.75], [4.07, 5.25, 1.32]]}}, "density": {"method": "The volume that VASP's r²SCAN+rVV10 gave after the learned potential's quench.", "known_error": "It was 4% from the measured density (root mean square) in 45 oxide glasses and dense films.", "g_per_cm3": 7.5}, "thermal_conductivity": {"method": "Calculated by the harmonic theory of Allen and Feldman, in r²SCAN+rVV10 without spin, by our plane-wave PAW DFT code. That relaxed the cell's atoms again at its volume, to 0.003 eV/Å, and found its force constants by perturbation theory, at 500 eV and Γ. They were interpolated to 4×4×4 wavevectors, with the long-ranged forces of the Born charges. A mode's diffusivity sums its couplings to the others by the heat flux, and we gave that sum's delta function a Gaussian's standard deviation of 1.2 meV, which is four spacings of the lower half of the modes. The modes have Bose–Einstein statistics, and the structure is frozen at every temperature. Anharmonicity, the long free paths of sound waves, any electrons' heat and a film's interfaces are left out.", "known_error": "It usually reads low, and it failed its check on films. For about 55 bulk oxide glasses at room temperature, it gave a median 0.8 of the measured value, and 0.65 to 1.1 for eight in ten. About a quarter of those were measured as diffusivities, which we multiplied by our own heat capacities. For 19 oxide and nitride films the median was 0.8 too, but that range was 0.5 to 1.6, and it predicted the changes between one laboratory's films no better than assuming none. In–Zn and In–Ga–Zn oxides read 0.45 to 0.75, and no oxide of Hf or Zr could be checked. Other temperatures are nearly unchecked, and the cold values can be much lower still, as Si₃N₄'s was at 100 K.", "cautions": ["Some of these results are doubtful; see the notes after them."], "at_300_k_w_per_m_k": 0.925, "along_x_y_and_z_at_300_k_w_per_m_k": [0.892, 0.908, 0.974], "by_temperature_w_per_m_k": {"100 K": 0.438, "150 K": 0.619, "200 K": 0.755, "250 K": 0.854, "300 K": 0.925, "400 K": 1.01, "500 K": 1.06, "600 K": 1.09}, "notes_on_the_results": {"cautions": ["In this cell, some interpolated modes away from Γ are imaginary, and are left out."]}}, "dielectric_response": {"method": "Perturbation theory in r²SCAN+rVV10 by our DFT code, on a shifted 2×2×2 mesh, with the ions' part from the harmonic modes at Γ. One soft mode can dominate that part in a cell.", "known_error": "These weren't themselves checked against measurements. In 356 oxide cells both constants were a median 2% above those of a method in VASP, whose static constant erred by about 25% against measured oxides. That one was 1.6 to 1.8 times too high for five of nine films with much La or Zr, and only 0.4 to 0.6 of the four highest measured constants, those of Nb₂O₅, SrTa₂O₆, LaLuO₃ and a bismuth borate.", "electronic_dielectric_constant": 4.81, "static_dielectric_constant": 22.9, "mean_born_charges_e": {"Hf": 5.18, "Nb": 6.2, "O": -2.57, "Zr": 5.27}}, "notes_on_the_results": {"remarks": ["1 of the 6 melts showed Bragg peaks at first, and ended amorphous only when cooled again, faster."]}, "run_times": ["r²SCAN+rVV10 relaxation, perturbation theory with a field and Allen–Feldman sums in our DFT code (100 atoms): 674 s on 16 vCPUs (AMD EPYC)."]}